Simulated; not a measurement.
{"formula": "RaRhF5", "space_group": "Immm", "property": "band gap", "method": {"name": "HSE06, without phonons or spin–orbit coupling, but for the values that name the coupling", "program": "dft", "known_error": "In our tests on 13 compounds of Ru, Rh or Os without moments, to which it gave under 2.3 eV, HSE06's gap was always wider than the measured one, by 0.35 eV on average."}, "notes": ["HSE06's band edges were sought on its k-mesh, at points where the ground state's bands lie at or near their edges, and where its own levels pointed to a narrower gap. So a place that symmetry doesn't fix is usually taken from those bands, and is only rough.", "The change that spin–orbit coupling makes to the gap is from HSE06 made self-consistent with it.", "Coordinates of k are in the reciprocal axes of the conventional cell.", "The remaining notes are on the crystal's structure and ground state.", "Nearly all the compounds of Ra from which the hull is built are copies of like elements' compounds, so a missing competing phase is likelier than usual."], "values": {"band_gap_eV": 2.29, "gap_type": "indirect", "valence_top_at": "zone-boundary point k = (0.5, 0, 0.5)", "conduction_bottom_at": "zone-boundary point k = (0, 0, 1)", "least_direct_gap_eV": 2.53, "least_direct_gap_at": "near k = (0, 0.66, 0)", "band_gap_with_spin_orbit_eV": 2.28, "least_direct_gap_with_spin_orbit_eV": 2.54}, "structure": {"cell": {"a": 4.137, "b": 6.049, "c": 8.399}, "sites": [["Ra", "2a", 0, 0, 0], ["Rh", "2c", 0.5, 0.5, 0], ["F", "2d", 0.5, 0, 0.5], ["F", "8l", 0, 0.2471, 0.3485]], "relaxed_in": "r²SCAN", "starting_structure": "a guess, made by putting other elements into another crystal's structure, with its cell estimated from like compounds, by learned potentials and a fit to DFT's volumes"}, "ground_state": {"method": "r²SCAN", "program": "dft", "energy_above_hull_meV_per_atom": 18, "band_gap_eV": 0.48, "band_gap_with_spin_orbit_eV": 0.47, "magnetic_order": "none"}, "notes_on_the_results": {"notes": ["The remaining notes are on the crystal's structure and ground state.", "The crystal's relaxation began in space group C2/c with 14 atoms in the primitive cell, and ended within 0.03 Å of the higher symmetry of space group Immm."]}, "run_times": {"this_property": ["HSE06 single point with band energies, 2 runs (7 atoms): 10 s (45 k-points, bands at 2 k-points) and 22 s (192 k-points, bands at 6 k-points) on 16 vCPUs (Intel Xeon).", "HSE06+SOC single point with band energies (7 atoms, 45 k-points, bands at 2 k-points): 2.2 min on 32 vCPUs (Intel Xeon).", "Together these used 78 vCPU-minutes."]}}